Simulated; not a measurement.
{"formula": "Mg2Ag8Sb", "space_group": "C2/m", "property": "relaxed structure and formation energy", "method": {"name": "r²SCAN", "program": "dft", "known_error": "On alloys and other crystals with few anions or none in our tests, it missed measured formation enthalpies by 0.05 eV per atom and volumes by 1.5% on average. Its competing phases and elements may have used any of our builds. Put on one zero, their energies agreed within 0.13 meV per atom in nine of ten, but about one magnetic run in fifty ended in another state."}, "notes": ["A learned potential took the relaxation's first steps, and DFT finished it. No distortion of lower symmetry was looked for, except any that an order of spins or orbitals brings, so the crystal may be unstable against one.", "The values with spin–orbit coupling rest on a further run, with no atom moved. All the others leave it out.", "The hull is built from a list of measured and predicted phases of these elements, in the same method. Most of those were relaxed by a learned potential and then loosely by DFT, which in a few left the potential's cell as it was.", "In our tests the cohesive energies of 22 transition metals missed by 0.4 eV per atom on average, and a compound carries its elements' errors in proportion.", "The states at the Fermi level are averaged over about 0.1 eV.", "A label such as Ag1 counts that element's sites, in the structure's order.", "The formation energy is relative to hcp Mg, fcc Ag and rhombohedral Sb.", "Our list of phases has no other structure of this formula, so none was compared."], "structure": {"cell": {"a": 14.835, "b": 4.228, "c": 6.683, "beta": 107.03}, "sites": [["Mg", "4i", 0.2778, 0, 0.3531], ["Ag", "4i", 0.0943, 0, 0.4565], ["Ag", "4i", 0.1825, 0, 0.9052], ["Ag", "4i", 0.3566, 0, 0.8093], ["Ag", "4i", 0.4566, 0, 0.2814], ["Sb", "2a", 0, 0, 0]], "relaxed_in": "r²SCAN", "before_relaxation": {"source": "a calculated one from the Alexandria database", "space_group": "C2/m", "cell": {"a": 15.106, "b": 4.178, "c": 6.798, "beta": 106.4}, "sites": [["Mg", "4i", 0.2779, 0, 0.3506], ["Ag", "4i", 0.0955, 0, 0.4582], ["Ag", "4i", 0.1822, 0, 0.9078], ["Ag", "4i", 0.3561, 0, 0.8058], ["Ag", "4i", 0.4566, 0, 0.2808], ["Sb", "2a", 0, 0, 0]]}}, "values": {"formation_energy_eV_per_atom": -0.06, "energy_above_hull_meV_per_atom": 81, "cohesive_energy_eV_per_atom": 2.69, "band_gap_eV": 0.0, "states_at_fermi_level_per_eV_per_atom": 0.29, "unenhanced_sommerfeld_coefficient_mJ_per_K2_per_mol_of_atoms": 0.68, "density_g_per_cm3": 8.56, "volume_Å3_per_atom": 18.22, "magnetic_order": "none", "formation_energy_with_spin_orbit_eV_per_atom": -0.06, "band_gap_with_spin_orbit_eV": 0.0, "states_at_fermi_level_with_spin_orbit_per_eV_per_atom": 0.29, "dimensions_of_bonding": 3, "is_polar": false, "nearest_neighbours_Å": {"Ag–Ag": 2.83, "Mg–Ag": 2.83, "Ag–Sb": 2.96}, "neighbours": {"Mg": "10 Ag at 2.83 to 3.00 Å and 2 Mg at 3.15 Å [cuboctahedron]", "Ag1": "3 Mg (2 at 2.88 and 1 at 3.00 Å), 8 Ag at 2.90 to 3.02 Å and 1 Sb at 2.96 Å [cuboctahedron]", "Ag2": "8 Ag at 2.84 to 3.02 Å, 3 Mg (2 at 2.90 and 1 at 2.91 Å) and 1 Sb at 2.96 Å [cuboctahedron]", "Ag3": "7 Ag at 2.84 to 3.07 Å, 3 Mg (2 at 2.89 and 1 at 2.93 Å) and 2 Sb at 3.01 Å [cuboctahedron]", "Ag4": "9 Ag at 2.83 to 3.07 Å, 1 Mg at 2.83 Å and 2 Sb at 3.02 Å [cuboctahedron]", "Sb": "12 Ag (4 at 2.96, 4 at 3.01 and 4 at 3.02 Å) [cuboctahedron]"}, "lowest_mixture_of_other_formulas": [{"formula": "Ag", "share_of_atoms": 0.53}, {"formula": "Mg3Ag13", "space_group": "P4mm", "share_of_atoms": 0.242, "formation_energy_eV_per_atom": -0.098, "structure_is_by_analogy": true}, {"formula": "Mg3Sb2", "space_group": "Ia-3", "share_of_atoms": 0.227, "formation_energy_eV_per_atom": -0.517, "structure_is_from": "the Materials Project"}], "energy_above_that_mixture_meV_per_atom": 81}, "notes_on_the_results": {"notes": ["The Mg₃Sb₂ in the mixture lies 21 meV per atom below its usual form, which is in space group P-3m1 (COD 1539534).", "The relaxed crystal is itself among the listed phases, one from Alexandria.", "No lower state came from starting with parallel spins."]}, "run_times": {"relaxation_and_ground_state": ["The learned potential PET-MAD, first guess at the structure, which DFT may not use (11 atoms): 14 s on 4 vCPUs (AMD EPYC).", "r²SCAN single point, 2 runs (11 atoms): 22 s (200 k-points, light settings) and 33 s (48 k-points, spin-polarised) on 4 vCPUs (Intel Xeon).", "r²SCAN single point, 3 runs (11 atoms): from 6 s (200 k-points, spin-polarised, light settings) to 27 s (450 k-points) on 16 vCPUs, summing to 50 s.", "r²SCAN relaxation, 2 runs (11 atoms, 5 steps): 16 s (200 k-points) and 32 s (450 k-points) on 16 vCPUs (Intel Xeon).", "r²SCAN single point with band energies (11 atoms, 243 k-points, bands at 314 k-points): 23 s on 16 vCPUs (Intel Xeon).", "r²SCAN single point with density of states (11 atoms, 135 k-points, 1,080-point k-mesh for the density of states): 15 s on 16 vCPUs (Intel Xeon).", "r²SCAN+SOC single point with density of states (11 atoms, 135 k-points, 1,080-point k-mesh for the density of states): 69 s on 16 vCPUs (Intel Xeon).", "Together these used 59 vCPU-minutes."]}}